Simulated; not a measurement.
{"formula": "BaMg2P2", "space_group": "P-3m1", "property": "Bader charges", "method": {"name": "r²SCAN+rVV10, with Bader's analysis of the density", "program": "our DFT code", "known_error": "In our tests on over 100 crystals, our DFT code's and VASP's mean charges of an element differed by 0.01 e in the median, and by about 0.3 e at most, in perchlorates, where our DFT code's match a calculation with all the electrons."}, "notes": ["A Bader charge is not an oxidation state: in a salt it's usually smaller, and in an alloy it also counts how the atoms share the space.", "Our own script averages the atoms' charges, and gives any maximum of the density on a bond between two like atoms of a non-metal or metalloid to those atoms.", "The remaining notes are on the crystal's structure and ground state.", "The gap in r²SCAN+rVV10 is typically 20 to 30% too narrow, by our tests."], "structure": {"cell": {"a": 4.355, "c": 7.578}, "sites": [["Ba", "1a", 0, 0, 0], ["Mg", "2d", "1/3", "2/3", 0.3771], ["P", "2d", "1/3", "2/3", 0.7231]], "relaxed_in": "r²SCAN+rVV10", "starting_structure": "a calculated one from the Materials Project"}, "values": {"mean_charges_e": {"Ba": 1.34, "Mg": 1.6, "P": -2.27}, "mean_basin_volumes_Å3": {"Ba": 27.3, "Mg": 6.8, "P": 41.8}}, "ground_state": {"method": "r²SCAN+rVV10", "program": "our DFT code", "energy_above_hull_meV_per_atom": 0, "magnetic_order": "none"}, "run_times": {"this_property": ["Our DFT code, r²SCAN+rVV10 single point with Bader charges (5 atoms, 375 k-points): 6 s on 4 vCPUs (AMD EPYC)."]}}